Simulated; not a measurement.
{"material": "amorphous Hf₈₃Pb₁₂Si₅ oxide", "family": "optical oxide films and glasses", "design": {"base": "Hf", "second": "Si", "second_percent": 5, "third": "Pb", "third_percent": 12, "fourth": null, "fourth_percent": 0}, "nominal_atomic_percent": {"Hf": 28.82, "O": 65.28, "Pb": 4.17, "Si": 1.74}, "method": "One cell of this glass, which learned potentials quenched from the melt and DFT then relaxed. One cell's values scatter about the glass's. Springs kept the hot anions from pairing. So fast a quench leaves more disorder than a real glass has, and the composition may really crystallise or unmix. VASP then calculated the cells in r²SCAN+rVV10 at one k-point, without spin. A cell counts as relaxed if no force is over 0.15 eV/Å. A learned potential proposes how the ions follow a strain or a field, and directions in which it slides are pinned. That can leave one cell's modulus a fifth too high. The moduli are Voigt's averages, an upper bound. Neighbours are counted within 1.32 times the cation's usual distance to its three nearest anions, and their means are over the cations. The mean bond length averages each kind of bond's median. The formation energy is from the elements' crystals and molecules, whose runs had their own cutoff and k-meshes, with no correction. The electrons' responses are plain r²SCAN's. The spectrum is of independent electrons on a finer mesh, with the empty bands raised by HSE06's shift. Tauc's line is fitted where α is 30,000 to 200,000 per cm, and no gap is given where it ends well below the cells' lowest transitions. The index is at 633 nm, from ε∞ in a finite field, with that spectrum's dispersion.", "check_against_measurements": {"summary": "Against measurements on dense films and bulk glasses of oxides and oxynitrides, this method's mean error, and its root-mean-square error in a change, were: density 1% low and 5% (45 cases); Young's modulus 18% low and 21% (29 cases); index 1% high and 3% (34 cases); dielectric constant κ 3% low and 37% (76 cases); Tauc gap 13% low and 23% (31 cases, and 1 with no value). Over amorphous materials of all sorts, they were 1% high and 2% for 50 bond lengths, and 1% high and 13% for 53 coordination numbers. No formation energy or thermal conductivity was compared.", "properties": {"density": {"bar": "met", "least_change_taken_as_resolved": "12%"}, "Young's modulus": {"bar": "missed, with an error in a change of 21% (23% among films), against a bar of 11% and 64% for predicting no change", "least_change_taken_as_resolved": "26%"}, "refractive index": {"bar": "missed, with an error in a change of 4.1% among films, against a bar of 3.5% and 19% for predicting no change", "least_change_taken_as_resolved": "7%"}, "dielectric constant κ": {"bar": "missed, with an error in a change of 37% (45% among films), against a bar of 15% and 90% for predicting no change", "least_change_taken_as_resolved": "57%"}, "Tauc gap": {"bar": "missed, with an error in a change of 23%, against a bar of 9% and 39% for predicting no change", "least_change_taken_as_resolved": "26%"}, "mean bond length": {"bar": "missed, with an error in a change of 2.7% among films, against a bar of 2% and 22% for predicting no change", "least_change_taken_as_resolved": "4%"}, "mean coordination number": {"bar": "missed, with an error in a change of 13% (15% among films), against a bar of 10% and 69% for predicting no change", "least_change_taken_as_resolved": "17%"}}}, "atoms_in_the_cell": {"Hf": 29, "O": 66, "Pb": 4, "Si": 2}, "density_g_per_cm3": 8.952, "youngs_modulus_gpa": 132.057, "mean_coordination": 6.257, "mean_bond_length_angstrom": 2.154, "formation_energy_ev_per_atom": -3.479, "static_dielectric_constant": 17.671, "refractive_index": 2.104, "tauc_gap_ev": 4.582, "bulk_modulus_gpa": 103.04, "shear_modulus_gpa": 51.328, "electronic_dielectric_constant": 4.279, "hse06_gap_between_levels_at_gamma_ev": 4.669, "failures": [], "structure_from_the_learned_potential": {"cubic_cell_side_angstrom": 11.002, "positions_angstrom": {"Hf": [[8.302, 8.23, 2.331], [8.339, 7.199, 9.858], [1.044, 3.03, 9.691], [3.989, 0.311, 8.735], [1.127, 0.495, 2.642], [5.971, 8.167, 5.507], [6.935, 10.178, 10.615], [3.257, 6.11, 3.98], [5.186, 7.559, 1.658], [3.896, 4.223, 1.384], [9.678, 1.834, 3.773], [2.2, 5.75, 10.154], [5.818, 3.558, 4.008], [1.032, 3.979, 4.435], [8.62, 6.156, 4.822], [9.186, 9.934, 5.294], [5.19, 6.781, 9.181], [8.582, 1.764, 0.939], [0.162, 7.094, 3.31], [7.97, 4.841, 1.762], [3.094, 8.457, 7.459], [6.498, 0.074, 2.855], [10.323, 9.964, 0.428], [2.752, 9.049, 0.116], [3.46, 3.868, 6.864], [9.035, 2.838, 6.724], [9.266, 4.023, 9.749], [6.712, 4.793, 7.029], [3.47, 9.269, 3.931]], "O": [[3.625, 8.011, 5.554], [7.002, 6.534, 6.143], [0.229, 4.993, 9.694], [2.896, 9.591, 9.169], [5.523, 1.576, 3.961], [4.47, 2.462, 0.461], [8.982, 5.648, 10.968], [4.949, 4.926, 8.021], [0.025, 9.616, 9.596], [9.301, 3.348, 2.208], [10.713, 0.102, 4.266], [7.766, 3.425, 0.08], [2.318, 5.269, 5.649], [1.3, 10.217, 1.014], [4.449, 7.891, 10.796], [6.684, 0.765, 0.92], [7.891, 3.343, 8.37], [3.095, 6.794, 8.653], [7.017, 3.074, 5.921], [3.737, 9.114, 1.972], [3.773, 4.083, 3.43], [10.541, 2.952, 8.127], [5.912, 0.047, 9.086], [1.65, 7.387, 0.073], [7.012, 6.744, 1.348], [4.03, 10.904, 10.968], [10.107, 9.965, 7.087], [2.572, 1.48, 1.714], [5.958, 4.159, 1.999], [5.141, 7.977, 7.536], [8.746, 0.136, 10.586], [3.696, 6.18, 1.895], [2.256, 4.142, 8.452], [1.436, 5.414, 3.046], [2.472, 1.512, 9.922], [7.866, 1.569, 2.926], [8.677, 8.714, 0.221], [10.198, 0.64, 1.738], [4.331, 5.238, 10.559], [2.343, 10.864, 4.148], [0.666, 2.375, 3.238], [7.57, 4.72, 3.874], [1.031, 8.27, 7.427], [8.192, 10.058, 3.361], [10.279, 3.171, 5.167], [7.381, 7.634, 4.019], [2.169, 2.746, 5.681], [10.373, 8.62, 2.064], [1.98, 7.827, 3.677], [9.253, 6.324, 2.702], [8.75, 1.081, 5.626], [4.912, 7.337, 3.71], [5.017, 4.603, 5.57], [6.686, 8.312, 9.701], [8.862, 4.936, 6.581], [6.471, 9.298, 1.563], [9.899, 8.076, 4.713], [10.712, 5.692, 4.829], [4.17, 2.093, 7.679], [10.267, 2.586, 10.684], [5.372, 9.91, 4.291], [7.098, 5.855, 8.951], [7.364, 9.517, 6.05], [9.688, 7.661, 8.451], [2.103, 3.99, 0.255], [3.568, 10.457, 6.928]], "Pb": [[5.72, 3.199, 9.694], [1.499, 0.643, 6.149], [6.121, 0.748, 6.163], [0.276, 5.876, 7.185]], "Si": [[10.714, 8.936, 8.162], [3.351, 1.31, 0.351]]}}, "structure_relaxed_by_dft": {"cubic_cell_side_angstrom": 10.97, "positions_angstrom": {"Hf": [[8.275, 8.23, 2.326], [8.303, 7.189, 9.856], [1.054, 3.008, 9.681], [3.961, 0.307, 8.707], [1.126, 0.494, 2.641], [5.951, 8.135, 5.495], [6.899, 10.159, 10.58], [3.264, 6.083, 3.978], [5.16, 7.538, 1.646], [3.897, 4.184, 1.394], [9.632, 1.822, 3.742], [2.186, 5.734, 10.163], [5.823, 3.538, 4.005], [1.026, 3.957, 4.403], [8.614, 6.157, 4.804], [9.156, 9.909, 5.273], [5.172, 6.735, 9.174], [8.553, 1.775, 0.922], [0.175, 7.062, 3.25], [7.949, 4.843, 1.753], [3.088, 8.417, 7.444], [6.461, 0.089, 2.848], [10.288, 9.96, 0.414], [2.723, 9.022, 0.119], [3.449, 3.866, 6.845], [9.013, 2.819, 6.694], [9.25, 4.025, 9.71], [6.706, 4.793, 7.001], [3.459, 9.231, 3.928]], "O": [[3.621, 7.967, 5.537], [7.012, 6.536, 6.131], [0.24, 4.983, 9.697], [2.867, 9.56, 9.135], [5.476, 1.562, 3.957], [4.479, 2.442, 0.444], [8.977, 5.645, 10.942], [4.934, 4.894, 8.005], [0.041, 9.576, 9.565], [9.282, 3.347, 2.189], [10.698, 0.101, 4.274], [7.742, 3.435, 0.063], [2.306, 5.253, 5.641], [1.292, 10.231, 0.987], [4.397, 7.848, 10.765], [6.667, 0.768, 0.911], [7.867, 3.348, 8.326], [3.069, 6.758, 8.643], [7.002, 3.076, 5.882], [3.712, 9.083, 1.965], [3.762, 4.05, 3.435], [10.507, 2.972, 8.109], [5.898, 0.074, 9.041], [1.606, 7.368, 0.114], [6.992, 6.736, 1.311], [4.053, 10.842, 10.939], [10.075, 9.942, 7.067], [2.631, 1.453, 1.76], [5.946, 4.141, 1.998], [5.122, 7.925, 7.524], [8.715, 0.153, 10.53], [3.685, 6.145, 1.895], [2.252, 4.12, 8.44], [1.442, 5.386, 3.016], [2.467, 1.481, 9.92], [7.802, 1.619, 2.919], [8.638, 8.719, 0.222], [10.146, 0.648, 1.759], [4.336, 5.212, 10.545], [2.329, 10.82, 4.149], [0.663, 2.369, 3.203], [7.556, 4.729, 3.854], [1.024, 8.226, 7.39], [8.174, 10.067, 3.347], [10.246, 3.16, 5.137], [7.352, 7.63, 4.001], [2.144, 2.736, 5.671], [10.351, 8.62, 2.042], [1.98, 7.793, 3.669], [9.222, 6.326, 2.671], [8.718, 1.07, 5.59], [4.901, 7.321, 3.691], [5.007, 4.62, 5.548], [6.631, 8.282, 9.706], [8.847, 4.922, 6.547], [6.437, 9.278, 1.572], [9.858, 8.058, 4.665], [10.69, 5.685, 4.785], [4.129, 2.083, 7.65], [10.236, 2.568, 10.651], [5.363, 9.878, 4.278], [7.088, 5.84, 8.923], [7.335, 9.496, 6.043], [9.642, 7.638, 8.435], [2.104, 3.952, 0.266], [3.608, 10.404, 6.898]], "Pb": [[5.72, 3.156, 9.634], [1.461, 0.637, 6.137], [6.069, 0.704, 6.17], [0.294, 5.83, 7.165]], "Si": [[10.681, 8.898, 8.132], [3.37, 1.281, 0.372]]}}, "run_times": ["melt and quench on the learned potential PET-MAD-S 1.6 (with VASP's single points, to correct its pressure), 6 runs (100 to 101 atoms): 3,906 to 8,956 s each on 4 vCPUs (AMD EPYC, Intel Xeon).", "r²SCAN+rVV10 relaxation in VASP, 6 runs (100 to 101 atoms): 394 to 1,615 s each on 16 vCPUs (AMD EPYC, Intel Xeon).", "r²SCAN response to a field in VASP, 4 runs (100 to 101 atoms): 1,099 to 2,456 s each on 16 vCPUs (AMD EPYC, Intel Xeon).", "r²SCAN+rVV10 force constants in VASP, 4 runs (100 to 101 atoms): 523 to 1,392 s each on 16 vCPUs (AMD EPYC, Intel Xeon).", "r²SCAN+rVV10 elastic constants in VASP, 6 runs (100 to 101 atoms): 1,023 to 1,845 s each on 16 vCPUs (AMD EPYC).", "HSE06 levels in VASP, 4 runs (100 to 101 atoms): 313 to 483 s each on 16 vCPUs (AMD EPYC, Intel Xeon).", "r²SCAN optical spectrum in VASP, 4 runs (100 to 101 atoms): 576 to 1,208 s each on 16 vCPUs (AMD EPYC, Intel Xeon)."]}